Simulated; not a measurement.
{"film": "amorphous In–Ga–Zn oxide (In:Ga:Zn = 3:1:2)", "defect": "an oxygen vacancy", "method": "Plane-wave PAW DFT in VASP 6.6.1, with the potentials In_d, Ga_d_GW, Zn, O and H, at 450 eV, in a periodic amorphous cell of about 72 metal atoms, made self-consistent at the one k-point (¼, ¼, ¼). Each run begins with a rough one in PBEsol, which in a charged cell gives a BRMIX warning, as it starts from neutral atoms. Every run is a single point at a structure that r²SCAN relaxed in our DFT code, in a cell that a learned potential had quenched. A defect's structure is a minimum from a search about one site. It needn't be the lowest there, nor its charge the stable one. The cell has one defect for about 100 O, and a uniform background cancels any charge. Its O are matched to the perfect film's by the least movement, which also names any vacant site, and a distance from the defect is from the nearest of that site and its H. r²SCAN and LAK are meta-GGAs, and HSE06 is a screened hybrid. A shift is a core electron's binding energy, as XPS sees it, less its element's mean in the perfect cell. An initial-state shift has no hole, and is that of the depth of r²SCAN's 1s level, for the metals too. A shift with the hole comes from the cost in total energy of taking an electron from one atom's O 1s, In 3d, Ga 2p or Zn 2p shell and out of the cell, while the valence electrons relax, without spin, and the atoms and the other core electrons are held. That cost less the 1s level's depth is set against its mean over eight O, or two atoms of that metal, drawn at random from the perfect cell, and the difference is added to the initial-state shift. A defect's cell is aligned with the perfect one on the levels of the half of the atoms that lie furthest from the defect. The atoms described are any hydroxyl's O, the nearest metal to any H on metal and, where electrons are trapped, the nearby metal or pair of metals whose spheres gain most s electrons in r²SCAN. Beside an H, those must also match the metals that hold the electrons in our DFT code. If that leaves no O or no metal, the most changed one is added, which is that within 4 Å whose 1s level the defect moves most, up or down. In, Ga and Zn count as bonded to O within 2.65, 2.35 and 2.5 Å, and to H within 2.45, 2.2 and 2.25, and H to O within 1.3. Sites with no such form, which can be most of them, give no value. Two sites that lead to one form count once, and a quantity is over those that have it in all its methods.", "film's_making": "The film is modelled by 7 cubic, periodic and stoichiometric cells of 168 atoms, with no surface and no hydrogen of their own. A learned potential cooled each from a melt, at 10 K/ps from 1,900 to 700 K, at no pressure. 1 more of this film's cells was dropped for beginning to crystallise. r²SCAN relaxed the cells to zero pressure, though a cube keeps a shear stress of about 1 GPa, and aged them: it put a vacancy (neutral, and +2) or a proton at each O, or a hydride beside each metal atom, relaxed, undid that and relaxed again, and kept any form that was over 0.04 eV lower with no O–O or metal–metal bond. A wider search can still find lower ones. A sputtered or ALD film isn't made so, and its structure may differ.", "known_errors": "An initial-state shift can have the wrong sign beside a defect: in our first 450 or so defects, r²SCAN's hole added 0.4 to 1.0 eV at a hydroxyl, and took 0.3 to 1.0 eV from a metal with trapped electrons, 0.2 ± 0.1 from a hydride's metal and 0.1 ± 0.2 from an O beside a vacancy. Beside a charged defect that was alone, with no free carriers, the shifts would be roughly 0.2 eV higher for each positive charge and lower for each negative one, which can be 100% of them, and that isn't added. The few drawn atoms leave the zero of the shifts with a hole unsure by about 0.04 eV, or 8% of a shift of 0.5 eV. In five defects' cells, a cutoff of 600 eV or four k-points moved r²SCAN's shifts by at most 0.01 eV, or 2% of their mean size. Between gases, such shifts were within about 5% of those of PySCF with all electrons, though each metal had only two or three gases. No larger cell was tried, and no second code has repeated a film.", "lab_check": "Against hydroxyls' measured O 1s shifts in eight crystalline hydroxides and oxyhydroxides, r²SCAN's were 14% (0.16 eV) off on average, mostly too small, which passes our bar of 25%. LAK's and HSE06's were 12% off. In amorphous InGaZnO₄, ZnGa₂O₄ and ZnAl₂O₄, seven separations of O 1s from a metal's line, less the same in that metal's own oxide, were 92% (0.23 eV) off in r²SCAN, which misses that bar, though the sources themselves scatter by 0.1 to 0.3 eV. The shifts of metal–metal bonds in GaSe and InSe had the right sign and were 33% too small, but are too few for a test. No shift at a vacancy or a hydride was checked.", "summary_of": "XPS shifts", "density_g/cm³": 6.19, "cells": 7, "the Ga 2p shift of a metal with a share of the trapped electrons at charge 0, with the hole, in eV": {"values": 6, "how_many_of_those_are_of_a_form_that": {"leaves a lasting rearrangement of the film": 1}, "mean": {"r²SCAN": -0.32, "LAK": -0.36, "HSE06": -0.35}, "standard_deviation": {"r²SCAN": 0.21, "LAK": 0.2, "HSE06": 0.24}, "most": {"r²SCAN": -0.11, "LAK": -0.14, "HSE06": -0.1}}, "the In 3d shift of a metal with a share of the trapped electrons at charge 0, with the hole, in eV": {"values": 31, "how_many_of_those_are_of_a_form_that": {"is shallow in r²SCAN, and may ionise in a larger cell": 11, "leaves a lasting rearrangement of the film": 9}, "mean": {"r²SCAN": -0.34, "LAK": -0.35, "HSE06": -0.41}, "standard_deviation": {"r²SCAN": 0.21, "LAK": 0.22, "HSE06": 0.24}, "least": {"r²SCAN": -0.76, "LAK": -0.81, "HSE06": -0.86}, "most": {"r²SCAN": 0.03, "LAK": 0.05, "HSE06": 0.02}, "mean_by_the_atom's_neighbours,_or_for_a_hydroxyl's_H_by_its_O's": {"3 O (6 values)": {"r²SCAN": -0.38, "LAK": -0.39, "HSE06": -0.46}, "4 O (14 values)": {"r²SCAN": -0.36, "LAK": -0.37, "HSE06": -0.42}, "5 O (11 values)": {"r²SCAN": -0.31, "LAK": -0.32, "HSE06": -0.37}}}, "the In 3d shift of the most changed metal within 4 Å at charge +2, with the hole, in eV": {"values": 17, "how_many_of_those_are_of_a_form_that": {"leaves a lasting rearrangement of the film": 5, "relaxes to another structure in HSE06": 1}, "mean": {"r²SCAN": 0.44, "LAK": 0.45, "HSE06": 0.48}, "standard_deviation": {"r²SCAN": 0.22, "LAK": 0.22, "HSE06": 0.24}, "least": {"r²SCAN": -0.03, "LAK": -0.04, "HSE06": -0.01}, "most": {"r²SCAN": 0.84, "LAK": 0.86, "HSE06": 0.98}, "mean_by_the_atom's_neighbours,_or_for_a_hydroxyl's_H_by_its_O's": {"4 O (4 values)": {"r²SCAN": 0.65, "LAK": 0.67, "HSE06": 0.73}, "5 O (11 values)": {"r²SCAN": 0.4, "LAK": 0.41, "HSE06": 0.45}}}, "the O 1s shift of the most changed O within 4 Å at charge +2, with the hole, in eV": {"values": 29, "how_many_of_those_are_of_a_form_that": {"lies over another that a wider search found at its site": 2, "leaves a lasting rearrangement of the film": 10, "relaxes to another structure in HSE06": 1}, "mean": {"r²SCAN": 0.42, "LAK": 0.44, "HSE06": 0.44}, "standard_deviation": {"r²SCAN": 0.38, "LAK": 0.38, "HSE06": 0.39}, "least": {"r²SCAN": -0.47, "LAK": -0.46, "HSE06": -0.46}, "most": {"r²SCAN": 1.21, "LAK": 1.23, "HSE06": 1.27}, "mean_by_the_atom's_neighbours,_or_for_a_hydroxyl's_H_by_its_O's": {"In2GaZn (6 values)": {"HSE06": 0.6}, "In2Zn2 (5 values)": {"r²SCAN": 0.49, "LAK": 0.5, "HSE06": 0.52}, "In3 (3 values)": {"LAK": -0.14, "HSE06": -0.13}, "InGaZn (3 values)": {"r²SCAN": 0.35, "LAK": 0.38, "HSE06": 0.36}}}, "the O 1s shift of the most changed O within 4 Å at charge 0, with the hole, in eV": {"values": 24, "how_many_of_those_are_of_a_form_that": {"is shallow in r²SCAN, and may ionise in a larger cell": 8, "leaves a lasting rearrangement of the film": 6}, "mean": {"r²SCAN": 0.03, "LAK": 0.0, "HSE06": 0.01}, "standard_deviation": {"r²SCAN": 0.36, "LAK": 0.37, "HSE06": 0.38}, "least": {"r²SCAN": -0.52}, "mean_by_the_atom's_neighbours,_or_for_a_hydroxyl's_H_by_its_O's": {"In3Zn (5 values)": {"r²SCAN": -0.27, "LAK": -0.31, "HSE06": -0.29}, "InGaZn2 (5 values)": {"r²SCAN": 0.22, "LAK": 0.2, "HSE06": 0.2}}}, "the Zn 2p shift of the most changed metal within 4 Å at charge +2, with the hole, in eV": {"values": 12, "how_many_of_those_are_of_a_form_that": {"lies over another that a wider search found at its site": 2, "leaves a lasting rearrangement of the film": 5}, "mean": {"r²SCAN": 0.5, "LAK": 0.52, "HSE06": 0.53}, "standard_deviation": {"r²SCAN": 0.28, "LAK": 0.26, "HSE06": 0.3}, "least": {"r²SCAN": -0.11, "LAK": -0.03, "HSE06": -0.15}, "most": {"r²SCAN": 0.95, "LAK": 0.97, "HSE06": 1.01}, "mean_by_the_atom's_neighbours,_or_for_a_hydroxyl's_H_by_its_O's": {"3 O (5 values)": {"r²SCAN": 0.7, "LAK": 0.71, "HSE06": 0.76}, "4 O (6 values)": {"r²SCAN": 0.43, "LAK": 0.46, "HSE06": 0.45}}}, "the change from the perfect film in the mean initial-state shift of the O within 4 Å of the defect at charge +2, in eV": {"values": 29, "how_many_of_those_are_of_a_form_that": {"lies over another that a wider search found at its site": 2, "leaves a lasting rearrangement of the film": 10, "relaxes to another structure in HSE06": 1}, "mean": {"r²SCAN": 0.18}, "standard_deviation": {"r²SCAN": 0.13}, "least": {"r²SCAN": -0.06}, "most": {"r²SCAN": 0.39}}, "the change from the perfect film in the mean initial-state shift of the O within 4 Å of the defect at charge 0, in eV": {"values": 24, "how_many_of_those_are_of_a_form_that": {"is shallow in r²SCAN, and may ionise in a larger cell": 8, "leaves a lasting rearrangement of the film": 6}, "mean": {"r²SCAN": 0.01}, "standard_deviation": {"r²SCAN": 0.1}, "least": {"r²SCAN": -0.22}}, "the change from the perfect film in the number of the cell's O with an initial-state shift of over +0.8 eV at charge +2": {"values": 29, "how_many_of_those_are_of_a_form_that": {"lies over another that a wider search found at its site": 2, "leaves a lasting rearrangement of the film": 10, "relaxes to another structure in HSE06": 1}, "mean": {"r²SCAN": 0.34}, "standard_deviation": {"r²SCAN": 1.29}, "least": {"r²SCAN": -2.0}, "most": {"r²SCAN": 3.0}}, "the change from the perfect film in the number of the cell's O with an initial-state shift of over +0.8 eV at charge 0": {"values": 24, "how_many_of_those_are_of_a_form_that": {"is shallow in r²SCAN, and may ionise in a larger cell": 8, "leaves a lasting rearrangement of the film": 6}, "mean": {"r²SCAN": -0.33}, "standard_deviation": {"r²SCAN": 0.76}, "least": {"r²SCAN": -2.0}, "most": {"r²SCAN": 1.0}}}